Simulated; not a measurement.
{"material": "BeO with Mg on 50% of the cation sites, stress-free", "series": ["Wurtzites with 24 Mg on cation sites, in a cell of 48 formula units, stress-free: the host changes", "BeO with n Mg on cation sites, in a cell of 48 formula units, stress-free: the number n changes"], "method": "Plane-wave PAW DFT in our DFT code, with static nuclei, in a neutral periodic cell of 48 formula units, Be24Mg24O48. Structures were searched with the learned potential PET-MAD, which also proposed the steps, and relaxed on r²SCAN+rVV10's forces at the k-point (¼, ¼, ¼). Values in r²SCAN, PBEsol and LDA are each relaxed again in that functional, on its own lattice, and HSE06's are single points on the r²SCAN+rVV10 structures. Energies, gaps and charges are taken on four k-points that include Γ, after a search for lower electronic states, which also tries spin in the main method, and in the others if the gap is narrow. A gap is between the last filled and the first empty level there, a defect's included. The smooth cutoff is centred at 570 eV, or 510 eV in HSE06. The cell's size and c/a are free, and it keeps its hexagonal shape. The cations are in one fixed quasi-random arrangement. Coordinations are Hoppe's effective ones, with their weighted bond lengths. The dopants' and vacancies' sites aren't searched again in the reversed state, so it can differ in energy.", "known_errors": ["The checks against measurements give mean differences, for r²SCAN+rVV10 unless another method is named. Our marks were set beforehand. A value's is in brackets, and changes between compositions or stresses have to be within 50% of their size, with 80% going the right way.", "The polarisation, against the remanent one of AlScN, AlBN, AlYN, AlGdN, GaScN and ZnMgO films: 7% off on 15 values (mark 10%); the changes are 37% off; 6 of 6 go the right way. This met our marks.", "The steepest slope of a uniform reversal's energy against its polarisation, in stress-free cells, against alloy films' coercive fields: 4.0 times as large on 9 values (mark 50%). This missed our marks. In clamped AlScN it's 6 times. Films switch by nuclei and moving walls.", "That slope's relative changes, against those of coercive fields: the changes are 39% off; 12 of 14 go the right way. This met our marks.", "Barriers have no measured values. Other dopants weren't checked, nor the effects of vacancies.", "VASP's r²SCAN+rVV10 differs by 1% on 6 barriers (of 228 meV per formula unit on average).", "In undoped crystals, on 24 barriers (of 409 meV per formula unit on average), the differences from the RPA are 3% for r²SCAN+rVV10, 4% for r²SCAN, 8% for PBEsol, 4% for LDA and 2% for HSE06.", "The free path is searched twice, the second time harder, and the lower sound one is kept. ", "Our DFT code warns that the Berry phases' mesh is coarse, but 2×2×4 k-points changed 7 polarisations by 0.2% at most.", "Another quasi-random arrangement of the dopants changed 12 uniform barriers by 4% on average, and 19 meV per formula unit at most."], "starting_state": {"r²SCAN+rVV10": {"a_A": 3.042, "c_A": 4.53, "c_over_a": 1.489, "mean_u": 0.4008, "least_and_most_buckling_of_a_column_A": [0.22, 0.69], "volume_per_cation_site_A3": 18.15, "by_element": {"Be": {"coordination": 3.8, "bond_A": 1.66, "bader_charge_e": 1.76}, "Mg": {"coordination": 4.2, "bond_A": 1.963, "bader_charge_e": 1.73}, "O": {"coordination": 3.2, "bond_A": 1.744, "bader_charge_e": -1.75}}}, "gap_eV": {"r²SCAN+rVV10": 5.15, "HSE06": 6.19}}, "uniform_reversal": {"by the layered hexagonal structure": {"motion": "Each buckled layer flattens, and buckles the other way.", "no_band_to_a_reversed_state": "In r²SCAN+rVV10 the reversed state had 1 of its 24 columns turn back. It ended with a mean buckling of 0.45 Å the reversed way, 0 columns flat, and its atoms 0.23 Å rms sideways from their sites."}}, "run_times": ["one route's r²SCAN+rVV10 relaxations and elastic bands in our DFT code, with starts and steps from PET-MAD (96 atoms): 218 s on 8 vCPUs (AMD EPYC 9755).", "r²SCAN+rVV10 single points in our DFT code, with a search for lower electronic states and Bader charges (96 atoms): 229 s on 8 vCPUs (AMD EPYC 9755).", "the phases, bands and saddle relaxed again in r²SCAN, in our DFT code, with steps from PET-MAD (96 atoms): 86 s on 8 vCPUs (AMD EPYC 9755).", "r²SCAN single points in our DFT code, with a search for lower electronic states (96 atoms): 52 s on 8 vCPUs (AMD EPYC 9755).", "the phases, bands and saddle relaxed again in PBEsol, in our DFT code, with steps from PET-MAD (96 atoms): 57 s on 8 vCPUs (AMD EPYC 9755).", "PBEsol single points in our DFT code, with a search for lower electronic states (96 atoms): 31 s on 8 vCPUs (AMD EPYC 9755).", "the phases, bands and saddle relaxed again in LDA, in our DFT code, with steps from PET-MAD (96 atoms): 55 s on 8 vCPUs (AMD EPYC 9755).", "LDA single points in our DFT code, with a search for lower electronic states (96 atoms): 28 s on 8 vCPUs (AMD EPYC 9755).", "HSE06 single points in our DFT code, with a search for lower electronic states (96 atoms): 18 s on one H100."]}